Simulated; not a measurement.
{"formula": "La3AsP2", "space_group": "I4/mmm", "property": "band gap", "method": {"name": "HSE06, without phonons or spin–orbit coupling", "program": "dft", "known_error": "In our tests HSE06 closed several narrow gaps, of up to 0.3 eV, and an optical one of 0.75 eV. A zero can also be false where the real crystal has a lower symmetry."}, "caution": "The crystal's structure or ground state is in some doubt; see the notes after the results.", "structure": {"cell": {"a": 4.309, "c": 18.274}, "sites": [["La", "2a", 0, 0, 0], ["La", "4e", 0, 0, 0.3316], ["As", "2b", 0, 0, 0.5], ["P", "4e", 0, 0, 0.1668]], "relaxed_in": "r²SCAN+rVV10", "starting_structure": "a calculated one from the Alexandria database"}, "values": {"band_gap_eV": 0.0}, "ground_state": {"method": "r²SCAN+rVV10", "program": "dft", "energy_above_hull_meV_per_atom": 5, "band_gap_eV": 0.0, "magnetic_order": "none"}, "notes_on_the_results": {"notes": ["The bands touch, cross or nearly do, so any gap is under 0.05 eV.", "The band edges aren't followed once the gap has closed, so how far the bands overlap or have crossed is unknown.", "The remaining notes are on the crystal's structure and ground state.", "The ground state's bands, in r²SCAN+rVV10, touch or overlap only slightly, and that functional can close a real gap."]}, "run_times": {"this_property": ["HSE06 single point with band energies (6 atoms, 147 k-points, bands at 3 k-points): 21 s on 16 vCPUs (AMD EPYC)."]}}